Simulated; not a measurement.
{"formula": "Si3N4", "space_group": "P6_3/m", "property": "point defect", "of": {"defect": "B on Si's site"}, "method": {"name": "HSE06 supercell at one k-point, with the atoms relaxed from where r²SCAN left them after a search in PBEsol, and corrected for its size, with r²SCAN's changes of energy in a larger supercell of 168 atoms", "program": "VASP 6.6.1, with our DFT code for the band gap and the permittivities, and pydefect 0.10.1 for the correction", "known_error": "Only two deep acceptors' levels were checked, which were 0.06 and 0.13 eV deeper than measured; those tests had no larger supercell and no relaxation in the hybrid."}, "notes": ["Charges from +1 to −1 were calculated, in a supercell of 84 atoms whose images lie 9.6 Å apart. There, at one mean-value k-point, away from Γ, VASP relaxed twelve defect structures with PBEsol, and then, with r²SCAN, the best at each charge that the defect held. A relaxation stops, often at its first step in the second functional, once it is predicted to gain under 4 meV more in the first or 8 meV in the second, and that gain is counted. One that runs out of steps may have up to 50 meV left. The size correction (after Kumagai and Oba) uses a static permittivity of 7.7.", "Only the nearest neighbours are listed, so longer bonds may be left out.", "The remaining notes are on the crystal's structure and ground state.", "The gap in r²SCAN is typically 20 to 30% too narrow, by our tests."], "caution": "Some of these results are doubtful; see the notes after them.", "values": {"host_band_gap_eV": 5.77, "stable_charges": [0, -1], "transition_levels": [{"charges": "0/-1", "above_valence_band_eV": 0.84, "below_conduction_band_eV": 4.93}], "capture_of_a_carrier": {"charge_before": 0, "captures": "electron", "zero_phonon_line_eV": 4.93, "relaxation_energy_eV": 0.89, "mean_phonon_energy_meV": 93, "huang_rhys_factor": 9.6, "classical_barrier_to_nonradiative_capture_eV": 4.55, "emission_peak_if_radiative_eV": 4.04, "emission_width_at_300_K_eV": 0.7}}, "structure": {"cell": {"a": 7.606, "c": 2.906}, "sites": [["Si", "6h", 0.1755, 0.4061, 0.25], ["N", "2c", "1/3", "2/3", 0.25], ["N", "6h", 0.3303, 0.2991, 0.25]], "relaxed_in": "r²SCAN", "starting_structure": "a measured one from the Crystallography Open Database"}, "ground_state": {"method": "r²SCAN", "program": "our DFT code", "energy_above_hull_meV_per_atom": 0, "magnetic_order": "none"}, "notes_on_the_results": {"notes": ["VASP then relaxed the perfect cell and three of the defect's structures in HSE06, on the same lattice. The perfect cell's atoms hardly moved. The valence-band top is the perfect cell's highest level, moved by r²SCAN's step from its k-point to the true top, and the gap of 5.8 eV is HSE06's by our DFT code.", "With r²SCAN, VASP also relaxed the states that are stable or nearly so in a larger supercell, of 168 atoms whose images lie 13.2 Å apart, and corrected them likewise. That changed their energies by −0.02 eV at 0 and −0.02 eV at −1. HSE06 wasn't run in that cell, and its energies at those charges are given the same changes.", "As the Fermi level rises through the gap, the defect's charge goes from 0 to −1. (0/−1) lies 0.84 eV above the valence-band top and 4.93 eV below the conduction-band bottom. No positive state was found to be stable in the gap (though the crossing (+1/0) lies only 0.22 eV inside the valence band).", "Counting from the valence-band top, the study from r²SCAN's energies, in the same gap, has (0/−1) at 1.03 eV.", "At a charge of −1, it has 4 N at 1.62 Å, where Si had 4 N at 1.73 Å. At a charge of 0, with one unpaired electron and 65% of the atoms' spin on one N, it has 4 N at 1.59 to 1.69 Å, where Si had 4 N at 1.73 Å.", "The defect's own relaxation in HSE06 gained 0.06 eV at +1, 0.01 eV at 0 and 0.00 eV at −1.", "At a charge of 0 the defect can capture an electron from the conduction-band bottom, which frees 4.93 eV. The atoms then move, by 1.1 amu^½ Å in mass-weighted distance, and give 0.89 eV to phonons, so the emission peaks at 4.04 eV. Of that relaxation, 0.24 eV is the correction for the cell's size, mostly for the ions' polarisation beyond it. The motion and its forces are only those within the cell. By the forces that set off that motion, the phonons' mean energy is 93 meV, and so the Huang–Rhys factor is 9.6. That makes the band 0.68 eV wide at half its height in the cold, and 0.70 eV at 300 K. The two states' parabolas cross 4.6 eV up, which is the classical barrier to capture without light. Any error in HSE06's gap passes into these energies. Stiff modes rule the phonons' mean energy, so the Huang–Rhys factor is a lower bound. In our one test, HSE06 put the emission of C in GaN 0.6 eV too low.", "HSE06 often makes so wide a gap too narrow, by a few tenths of an eV or, in the widest, by over 2 eV, so levels may lie further from one edge or both than is given, and one just inside the true gap may be missed."]}, "run_times": {"this_property": ["Our DFT code, r²SCAN single point (14 atoms, 72 k-points): 5 s on 4 vCPUs (AMD EPYC).", "Our DFT code, HSE06 single point with band energies (14 atoms, 63 k-points, bands at 6 k-points): 34 s on 16 vCPUs (AMD EPYC).", "Our DFT code, r²SCAN single point with band energies (14 atoms, 160 k-points, bands at 4 k-points): 6 s on 4 vCPUs (AMD EPYC).", "Our DFT code, r²SCAN DFPT Γ-point phonons, permittivity and Born charges with their ground state (14 atoms, 72 k-points, 72-point k-mesh for the density and further k-points of its own for the field's response): 18 s on 16 vCPUs (AMD EPYC).", "pydefect, finite-size charge corrections, 17 runs: 2 s each on 4 vCPUs, summing to 34 s.", "Its runs, timed or not, include those on the perfect crystal, and the semilocal search for the defect's structures."]}}